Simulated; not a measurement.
{"title": "AsH₃(g) → AsH₂* + H*, at the two atoms of one dimer (bare Si and bare Si) on Si(001)-2×1, strained by −1.5% in its plane", "sort": "dissociative adsorption", "process": "epitaxy on Si from the vapour, or its doping, pretreatment or contamination", "equation": "AsH₃(g) → AsH₂* + H*", "surface": "Si(001)-2×1, strained by −1.5% in its plane: rows of dimers, eight to a cell. It is clean. The site is the two atoms of one dimer (Si and Si), which are bare. In the equation, * marks a group on the surface.", "molecules": ["arsine"], "series": [{"series": "dissociative adsorption, as the strain changes (reaction: AsH₃(g) → AsH₂* + H*; crystal: Si; face: (001)-2×1; cover of the other sites: none; at the two atoms of one dimer (bare Si and bare Si))", "what_changes": "the strain", "here": "strained by −1.5% in its plane"}, {"series": "dissociative adsorption, as the reaction changes (crystal: Si; face: (001)-2×1; cover of the other sites: none; strain: strained by −1.5% in its plane; at the two atoms of one dimer (bare Si and bare Si))", "what_changes": "the reaction", "here": "AsH₃(g) → AsH₂* + H*"}, {"series": "dissociative adsorption, as the crystal changes (reaction: AsH₃(g) → AsH₂* + H*; face: (001)-2×1; cover of the other sites: none; site: the two atoms of one dimer; strain: strained by −1.5% in its plane)", "what_changes": "the crystal", "here": "Si, at the two atoms of one dimer (bare Si and bare Si)"}], "method": {"slab": "The slab has 7 atomic layers, and was built, before its strain, at the bulk's r²SCAN+rVV10 lattice constants. Its lowest two layers are held, as is the underside's ending of H. The top's reconstruction and cover were chosen, and weren't tested against others. For this record DFT relaxed all but the 64 held atoms of the slab's 144 (Si₁₁₂H₃₂), in a periodic cell of 15.14 by 15.14 Å at 90° (2.29 nm²) that is 25 Å high.", "dft": "Plane-wave PAW DFT in our DFT code, with a cutoff of 510 eV (around which the plane waves fade out), the single k-point (0.25, 0.25), Gaussian smearing of 0.02 eV and a dipole correction. Each gas is one molecule in a box, at the same cutoff. Structures were converged on r²SCAN+rVV10's own forces, to 0.03 eV/Å unless a doubt says otherwise, by our optimiser, in which a learned potential only chooses the next point. Each energy is then a single point with a search for lower electronic states, magnetic ones included. The values in HSE06-D3(BJ), rev-vdW-DF2 and RPBE are such single points on r²SCAN+rVV10's structures, and not those methods' own minima or saddles. RPBE has no dispersion term, so can put a state that dispersion binds, as it does a large adsorbed molecule, far too high.", "search": "Paths were searched with the potential PET-MAD (PET-MAD-S 1.6, learned from r²SCAN without spin), with D3(BJ) added. From 2 choices of reacting atoms it relaxed 210 poses with the bonds half made, tried to climb from 22 of them to saddles, and drove the bonds from 20 other starts, and found 34 paths, repeats included. Some of those tries were on this slab with its other bare atoms of group IV capped by H, since the potential can let them catch the fragments. A saddle from there was only a first guess on the bare slab. 3 of the lowest paths were then tried in DFT. The record gives one that runs downhill from the gas if there is one, and otherwise the lowest, preferring those without side reactions. Each saddle has a negative curvature in DFT, and was followed down on both sides. A lower path, or another reaction altogether, may exist. Any barrier between the gas and the path's start wasn't searched for in DFT.", "zero_point_terms": "They are harmonic, from the vibrations of 10 atoms at and around the reacting bonds, with all the others held. Each is for r²SCAN+rVV10's own states, and needn't suit a method whose value is between others.", "warnings": "The optimiser's points go through the program's interface for dynamics, which can warn of a trajectory's energy whenever the search jumps to an unrelated structure. A real change of electronic state at a given structure shows against its single point, and is then listed as a doubt."}, "known_errors": ["This sort of step missed our check against measurements. Against 3 measured activation energies of hydrides' and HCl's sticking on Si(001) and Ge(001), with zero-point terms added and the lowest of our mechanisms for each, r²SCAN+rVV10 was off by 0.33 eV on average (98% of their mean size), and too low in each. On the same structures the error was 0.26 eV (77%) in HSE06-D3(BJ), 0.21 eV (62%) in rev-vdW-DF2, 0.19 eV (57%) in RPBE. An apparent activation energy of sticking is only a rough measure of the saddle's energy from the gas.", "In 94 random steps of this kind, a second search with two to four times the tries found a path more than 0.1 eV lower, or one with no barrier, in 6, where barriers averaged 1.0 eV. Six slower ones hadn't ended, and neither search can find a mechanism that wasn't among its routes.", "On our structures, mostly of non-metals, VASP's single points repeated 133 of r²SCAN+rVV10's barriers to 0.008 eV on average (1% of their mean size), and 159 reaction energies to 0.012 eV (1%). A finer k-mesh moved such values by under 0.01 eV on average (under 1%), and by 0.17 eV at most.", "Energies are electronic ones, extrapolated to no smearing, with no zero-point, thermal or entropy terms and no spin–orbit coupling. They hold for this slab and coverage, and the slab's size wasn't varied for this case."], "reacting_bonds": {"site_and_mechanism": "AsH₂ goes to a surface Si atom and H to the other", "bonds_to_form": ["As145–Si11", "H146–Si12"], "bonds_to_break": ["As145–H146"]}, "outcome": "One saddle was found on the path.", "values": [{"quantity": "barrier", "definition": "The energy of the saddle less that of the path's start.", "eV": {"r²SCAN+rVV10": 0.61, "HSE06-D3(BJ)": 0.69, "rev-vdW-DF2": 0.58, "RPBE": 0.55}, "agreement": "The slab's 3 methods with dispersion span 0.11 eV, or 18% of r²SCAN+rVV10's value.", "zero_point_term_to_add_eV": {"r²SCAN+rVV10": -0.08}}, {"quantity": "saddle's energy from the gas", "definition": "The energy of the saddle less that of the reactants apart. It's negative where the saddle lies below the gas's level.", "eV": {"r²SCAN+rVV10": -0.41, "HSE06-D3(BJ)": -0.53, "rev-vdW-DF2": -0.28, "RPBE": 0.14}, "agreement": "The slab's 3 methods with dispersion agree on the sign, and span 0.25 eV, or 61% of r²SCAN+rVV10's value. RPBE, without dispersion, has the opposite sign to r²SCAN+rVV10.", "zero_point_term_to_add_eV": {"r²SCAN+rVV10": -0.01}}, {"quantity": "reverse barrier", "definition": "The energy of the saddle less that of the path's end.", "eV": {"r²SCAN+rVV10": 2.09, "HSE06-D3(BJ)": 2.05, "rev-vdW-DF2": 1.98, "RPBE": 1.95}, "agreement": "The slab's 3 methods with dispersion span 0.11 eV, or 5% of r²SCAN+rVV10's value.", "zero_point_term_to_add_eV": {"r²SCAN+rVV10": -0.08}}, {"quantity": "adsorption energy", "definition": "The energy of the path's start less that of the reactants apart. It's negative where the gas binds. In that state Si11–As145 formed already, though none of the step's bonds has parted. Only places near the reacting sites were searched.", "eV": {"r²SCAN+rVV10": -1.01, "HSE06-D3(BJ)": -1.23, "rev-vdW-DF2": -0.86, "RPBE": -0.41}, "agreement": "The slab's 3 methods with dispersion agree on the sign, and span 0.37 eV, or 37% of r²SCAN+rVV10's value. RPBE, without dispersion, has the same sign as r²SCAN+rVV10.", "zero_point_term_to_add_eV": {"r²SCAN+rVV10": 0.07}}, {"quantity": "reaction energy", "definition": "The energy of the path's end less that of the reactants apart. It's negative where the step releases energy. The product is the minimum in which this path ends, and may not be the lowest.", "eV": {"r²SCAN+rVV10": -2.49, "HSE06-D3(BJ)": -2.58, "rev-vdW-DF2": -2.25, "RPBE": -1.82}, "agreement": "The slab's 3 methods with dispersion agree on the sign, and span 0.33 eV, or 13% of r²SCAN+rVV10's value. RPBE, without dispersion, has the same sign as r²SCAN+rVV10.", "zero_point_term_to_add_eV": {"r²SCAN+rVV10": 0.07}}], "rate_constants": {"about": "log₁₀ of rates in s⁻¹ over one saddle at one site, by harmonic transition-state theory. Each takes its method's energies, and r²SCAN+rVV10's quantum vibrations of the atoms that the zero-point terms cover, with those under 50 cm⁻¹ raised to that. The spread is that of the methods with dispersion. It isn't the whole error, since tunnelling, other paths, anharmonic motion and the other atoms' entropy are left out. None is given where a barrier is too low for the theory, or from a molecule that the method binds by under 3kT. They haven't been checked against measurements, and aren't rates of growth or etching.", "tables": [{"of": "From the gas over the saddle. It's for a free site and an ideal gas at 1 Torr, and holds while adsorbed molecules mostly desorb again. None is given where they would mostly fill the site.", "rates": [{"celsius": 400, "log10_per_second": {"r²SCAN+rVV10": null, "HSE06-D3(BJ)": null, "rev-vdW-DF2": 4.1, "RPBE": 1.0}}, {"celsius": 600, "log10_per_second": {"r²SCAN+rVV10": 4.5, "HSE06-D3(BJ)": null, "rev-vdW-DF2": 3.8, "RPBE": 1.4}}, {"celsius": 800, "log10_per_second": {"r²SCAN+rVV10": 4.2, "HSE06-D3(BJ)": null, "rev-vdW-DF2": 3.6, "RPBE": 1.7}}, {"celsius": 1000, "log10_per_second": {"r²SCAN+rVV10": 4.0, "HSE06-D3(BJ)": 4.5, "rev-vdW-DF2": 3.5, "RPBE": 1.9}, "spread_in_decades": 1.0}]}, {"of": "From the path's start over the saddle. The molecule can desorb instead, so this doesn't rank gases by how readily they react.", "rates": [{"celsius": 400, "log10_per_second": {"r²SCAN+rVV10": 8.5, "HSE06-D3(BJ)": 7.9, "rev-vdW-DF2": 8.8, "RPBE": 9.0}, "spread_in_decades": 0.9}, {"celsius": 600, "log10_per_second": {"r²SCAN+rVV10": 9.5, "HSE06-D3(BJ)": 9.0, "rev-vdW-DF2": 9.7, "RPBE": 9.9}, "spread_in_decades": 0.7}, {"celsius": 800, "log10_per_second": {"r²SCAN+rVV10": 10.1, "HSE06-D3(BJ)": 9.7, "rev-vdW-DF2": 10.2, "RPBE": 10.4}, "spread_in_decades": 0.5}, {"celsius": 1000, "log10_per_second": {"r²SCAN+rVV10": 10.5, "HSE06-D3(BJ)": 10.2, "rev-vdW-DF2": 10.6, "RPBE": 10.8}, "spread_in_decades": 0.4}]}, {"of": "Backwards from the path's end over the saddle.", "rates": [{"celsius": 400, "log10_per_second": {"r²SCAN+rVV10": -2.2, "HSE06-D3(BJ)": -1.9, "rev-vdW-DF2": -1.4, "RPBE": -1.2}, "spread_in_decades": 0.8}, {"celsius": 600, "log10_per_second": {"r²SCAN+rVV10": 1.3, "HSE06-D3(BJ)": 1.6, "rev-vdW-DF2": 2.0, "RPBE": 2.1}, "spread_in_decades": 0.7}, {"celsius": 800, "log10_per_second": {"r²SCAN+rVV10": 3.5, "HSE06-D3(BJ)": 3.7, "rev-vdW-DF2": 4.1, "RPBE": 4.2}, "spread_in_decades": 0.6}, {"celsius": 1000, "log10_per_second": {"r²SCAN+rVV10": 5.1, "HSE06-D3(BJ)": 5.2, "rev-vdW-DF2": 5.5, "RPBE": 5.6}, "spread_in_decades": 0.4}]}]}, "notes": ["HSE06-D3(BJ)'s values are less sure, since the program warned of the surface before the step, the path's start, the saddle and the path's end (dispersion reference change)."], "states": {"about": "All of these are r²SCAN+rVV10's, unless a key names another method. An atom's number is its place in the cell, and a bonded neighbour is any atom within about 1.3 times the sum of the covalent radii, which at a saddle can be a mere contact. Energies count from the surface before the step, with any arriving gas far away. An imaginary wavenumber is from DFT's curvature along a direction that the optimiser's model gave, so its size is a lower limit. Stiff vibrations are the harmonic ones above 1300 cm⁻¹, of the atoms around the reacting bonds alone. Bader's charges are left out where their basins were doubtful, and on a slab with covalent bonds between like atoms, where their signs can mislead. Löwdin's are on another scale, and are too positive by the electrons that their orbitals miss, as their mean shows. A slab's gap and edges are those of the whole thin slab at its k-points, surface states and underside included, so they aren't the material's own. Those points omit Γ, so they can overstate even the slab's gap, and serve only to compare states. Where a molecule has no bound empty level, its LUMO is a state of its box. The dipole is the whole cell's, and is positive where its positive end is on top.", "in_order": [{"state": "the surface before the step", "is": "a minimum", "bonded_neighbours_Å": {"Si11": "Si27 2.32, Si23 2.32, Si12 2.34", "Si12": "Si11 2.34, Si24 2.38, Si28 2.38"}, "loewdin_charges_e": {"Si11": 0.25, "Si12": -0.12, "mean of all atoms": 0.04}, "gap_eV": {"r²SCAN+rVV10": 0.74, "HSE06-D3(BJ)": 1.13}, "band_edges_from_the_vacuum_eV": {"r²SCAN+rVV10": {"highest_filled": -5.41, "lowest_empty": -4.67}, "HSE06-D3(BJ)": {"highest_filled": -5.58, "lowest_empty": -4.45}}, "dipole_e_Å": -0.3}, {"state": "the arriving gas", "is": "a molecule of AsH₃", "lengths_Å": {"As145–H146": 1.52}, "stiff_vibrations_per_cm": [2189, 2204, 2204], "bonded_neighbours_Å": {"As145": "H148 1.52, H147 1.52, H146 1.52", "H146": "As145 1.52"}, "loewdin_charges_e": {"As145": 0.09, "H146": 0.03, "mean of all atoms": 0.04}, "homo_lumo_gap_eV": {"r²SCAN+rVV10": 6.79, "HSE06-D3(BJ)": 6.85}}, {"state": "the path's start", "is": "a minimum", "energy_eV": -1.01, "lengths_Å": {"As145–Si11": 2.42, "H146–Si12": 4.31, "As145–H146": 1.5}, "stiff_vibrations_per_cm": [2083, 2264, 2283], "bonded_neighbours_Å": {"Si11": "Si23 2.35, Si27 2.35, Si12 2.42, As145 2.42", "Si12": "Si28 2.39, Si24 2.39, Si11 2.42", "As145": "H148 1.50, H146 1.50, H147 1.51, Si11 2.42", "H146": "As145 1.50"}, "loewdin_charges_e": {"Si11": 0.12, "Si12": -0.18, "As145": 0.44, "H146": 0.07, "mean of all atoms": 0.04}, "gap_eV": {"r²SCAN+rVV10": 0.76, "HSE06-D3(BJ)": 1.15}, "dipole_e_Å": 0.19}, {"state": "the saddle", "is": "a saddle", "energy_eV": -0.41, "lengths_Å": {"As145–Si11": 2.4, "H146–Si12": 2.12, "As145–H146": 1.64}, "angles_deg": {"H146–As145–Si11": 85, "As145–H146–Si12": 115}, "imaginary_wavenumber_per_cm": 859, "stiff_vibrations_per_cm": [1456, 2108, 2242], "bonded_neighbours_Å": {"Si11": "Si23 2.33, Si27 2.33, Si12 2.42, As145 2.40", "Si12": "Si24 2.37, Si28 2.37, Si11 2.42", "As145": "H148 1.50, H147 1.52, H146 1.64, Si11 2.40", "H146": "As145 1.64"}, "loewdin_charges_e": {"Si11": 0.1, "Si12": -0.15, "As145": 0.3, "H146": 0.06, "mean of all atoms": 0.04}, "gap_eV": {"r²SCAN+rVV10": 0.77, "HSE06-D3(BJ)": 1.15}, "dipole_e_Å": 0.13}, {"state": "the path's end", "is": "a minimum", "energy_eV": -2.49, "lengths_Å": {"As145–Si11": 2.38, "H146–Si12": 1.49, "As145–H146": 3.92}, "stiff_vibrations_per_cm": [2112, 2145, 2167], "bonded_neighbours_Å": {"Si11": "Si23 2.35, Si27 2.35, Si12 2.40, As145 2.38", "Si12": "H146 1.49, Si28 2.35, Si24 2.35, Si11 2.40", "As145": "H148 1.52, H147 1.53, Si11 2.38", "H146": "Si12 1.49"}, "loewdin_charges_e": {"Si11": 0.11, "Si12": 0.17, "As145": 0.03, "H146": -0.04, "mean of all atoms": 0.04}, "gap_eV": {"r²SCAN+rVV10": 0.8, "HSE06-D3(BJ)": 1.19}, "dipole_e_Å": -0.23}]}, "structures": {"about": "Positions in Å of the reacting groups and the atoms that hold them, with the vacuum along +z. The slab is periodic in its plane, so two bonded atoms may be printed a cell apart. The minima and saddles are r²SCAN+rVV10's.", "the path's start": "Si11 8.42 7.57 14.86; Si12 10.77 7.57 15.44; Si23 7.69 5.59 13.84; Si24 11.24 5.81 13.90; Si27 7.69 9.56 13.85; Si28 11.25 9.33 13.90; As145 7.17 7.56 16.93; H146 7.40 6.43 17.88; H147 5.67 7.52 16.75; H148 7.34 8.74 17.83", "the saddle": "Si11 8.31 7.57 14.88; Si12 10.69 7.57 15.30; Si23 7.68 5.57 13.86; Si24 11.26 5.77 13.87; Si27 7.67 9.57 13.88; Si28 11.27 9.38 13.88; As145 8.20 7.45 17.27; H146 9.83 7.20 17.20; H147 7.10 6.80 18.11; H148 8.15 8.86 17.77", "the path's end": "Si11 8.18 7.57 15.09; Si12 10.58 7.57 15.11; Si23 7.69 5.62 13.88; Si24 11.26 5.72 13.84; Si27 7.68 9.52 13.88; Si28 11.25 9.43 13.84; As145 7.35 7.42 17.32; H146 11.17 7.57 16.48; H147 5.91 7.43 16.80; H148 7.36 8.94 17.46"}, "run_times": ["relaxations with the learned potential PET-MAD and D3(BJ) (144 atoms): 43 s on 8 vCPUs (AMD EPYC).", "r²SCAN+rVV10 relaxation in our DFT code, with the learned potential PET-MAD choosing the steps, 6 runs (144 to 148 atoms): 59 to 239 s each on 16 vCPUs (AMD EPYC, Intel Xeon).", "r²SCAN+rVV10 single point in our DFT code, with a search for lower electronic states, 9 runs (144 to 148 atoms): 162 to 471 s each on 16 vCPUs (AMD EPYC, Intel Xeon).", "search for the step's paths with the learned potential PET-MAD and D3(BJ), 2 runs (148 to 162 atoms): 3,379 to 3,654 s each on 16 vCPUs (AMD EPYC).", "r²SCAN+rVV10 relaxation of a molecule in our DFT code, with the learned potential PET-MAD choosing the steps (4 atoms): 14 s on 8 vCPUs (AMD EPYC).", "r²SCAN+rVV10 single point of a molecule in our DFT code, with a search for lower electronic states (4 atoms): 15 s on 8 vCPUs (AMD EPYC).", "r²SCAN+rVV10 search for saddles and their ends in our DFT code, with the learned potential PET-MAD choosing the steps (148 atoms): 1,138 s on 16 vCPUs (AMD EPYC).", "rev-vdW-DF2 single point of a molecule in our DFT code, with a search for lower electronic states (4 atoms): 11 s on 8 vCPUs (AMD EPYC).", "RPBE single point of a molecule in our DFT code, with a search for lower electronic states (4 atoms): 7 s on 8 vCPUs (AMD EPYC).", "HSE06-D3(BJ) single point of a molecule in our DFT code, with a search for lower electronic states (4 atoms): 12 s on 8 vCPUs (AMD EPYC).", "rev-vdW-DF2 single point in our DFT code, with a search for lower electronic states (144 atoms): 74 s on 16 vCPUs (AMD EPYC).", "RPBE single point in our DFT code, with a search for lower electronic states (144 atoms): 69 s on 16 vCPUs (AMD EPYC).", "HSE06-D3(BJ) single point in our DFT code, with a search for lower electronic states (144 atoms): 21 s on one H200.", "rev-vdW-DF2 single points on 3 structures in our DFT code, with a search for lower electronic states (148 atoms): 327 s on 16 vCPUs (AMD EPYC).", "RPBE single points on 3 structures in our DFT code, with a search for lower electronic states (148 atoms): 201 s on 16 vCPUs (AMD EPYC).", "HSE06-D3(BJ) single points on 3 structures in our DFT code, with a search for lower electronic states (148 atoms): 72 s on one H200.", "r²SCAN+rVV10 force constants by finite differences in our DFT code, 4 runs (144 to 148 atoms): 396 to 1,236 s each on 16 vCPUs (AMD EPYC, Intel Xeon).", "r²SCAN+rVV10 force constants by finite differences in our DFT code (4 atoms): 38 s on 8 vCPUs (AMD EPYC)."]}